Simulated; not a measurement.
{"formula": "PbHfO3", "space_group": "Pbam", "property": "the elastic constants, and the bulk, shear and Young's moduli", "method": {"name": "small strains, starting from the crystal as relaxed in revPBE+D3", "program": "our DFT code", "run_in": "revPBE+D3", "as_run": ["Our DFT code strained the relaxed crystal, in revPBE+D3."], "in_general": "The cell is strained slightly along each independent direction, its atoms are relaxed, and the elastic constants are read from the stresses, in the ground state's own method and magnetic order. The moduli are Hill's means for a dense polycrystal at 0 K. They say how a perfect crystal gives at first, and nothing of when it yields or breaks. Our DFT code, VASP or ABINIT gives the forces and stresses, and our own scripts fit the constants to them. Outside our DFT code they also relax the atoms, and they correct VASP's stress for its cutoff."}, "notes": ["Our DFT code strained the relaxed crystal, in revPBE+D3."], "values": {"bulk_modulus_in_GPa": 128, "shear_modulus_in_GPa": 75, "Young's_modulus_in_GPa": 188}, "structure": {"cell": {"a": 5.863, "b": 11.772, "c": 8.205}, "sites": [["Pb", "4g", 0.2167, 0.1291, 0], ["Pb", "4h", 0.2149, 0.1222, 0.5], ["Hf", "8i", 0.2439, 0.3754, 0.2504], ["O", "4e", 0, 0, 0.2948], ["O", "4f", 0, 0.5, 0.2754], ["O", "4g", 0.2114, 0.9063, 0], ["O", "4h", 0.2332, 0.8427, 0.5], ["O", "8i", 0.0231, 0.2413, 0.2172]], "relaxed_in": "revPBE+D3", "starting_structure": "a measured one from the Crystallography Open Database"}, "notes_on_the_results": {"notes": ["Elastic constants in GPa (atoms relaxed under strains of about 1%, x along a and y in the plane of a and b): C₁₁ = 205, C₁₂ = 85.8, C₁₃ = 56.8, C₂₂ = 255, C₂₃ = 85.5, C₃₃ = 247, C₄₄ = 71.3, C₅₅ = 65.6, C₆₆ = 79.5.", "A polycrystal, by Hill's mean: bulk modulus 128 GPa, shear modulus 74.7 GPa, Young's modulus 188 GPa, Poisson's ratio 0.26."]}, "run_times": {"this_calculation": ["Our DFT code, revPBE+D3 relaxation in a fixed cell for the elastic constants, 7 runs (40 atoms, 36 k-points): from 23 s (3 steps) to 2.2 min (7 steps) on 16 vCPUs, summing to 10 min."]}}